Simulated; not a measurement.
{"formula": "AgBiF4", "space_group": "P4/mmm", "property": "refractive index and optical absorption", "method": {"name": "r²SCAN with spin–orbit coupling, by independent particles, with the shift that would give HSE06's gap without the coupling, and without excitons, local fields or phonons", "program": "dft", "known_error": "In our tests it missed 15 measured gaps of compounds of Tl, Pb or Bi by 0.4 eV on average, mostly too low, and eight refractive indices were 4% too high."}, "notes": ["Each transition is smeared by 0.1 eV, which limits how well an onset is placed.", "The remaining notes are on the crystal's structure and ground state.", "r²SCAN puts Cu's and Ag's filled d levels too high, so such a compound's gap is typically 1 to 2 eV too narrow, and can close.", "With spin–orbit coupling a gap in r²SCAN is usually too narrow, so it needn't be nearer the real one than the gap without."], "values": {"refractive_index_at_long_wavelengths": 1.78, "electronic_permittivity": 3.18, "refractive_index_at_589_nm": 1.82, "refractive_index_at_589_nm_by_polarisation": {"across c": 1.82, "along c": 1.81}, "birefringence_at_long_wavelengths": 0.005, "birefringence_at_589_nm": 0.001, "abbe_number": 33, "onset_of_direct_absorption_at_1_per_μm_eV": 4.32, "onset_above_band_gap_eV": 1.0, "onset_of_direct_absorption_at_10_per_μm_eV": 4.88, "direct_absorption_at_589_nm_per_μm": 0, "efficiency_of_an_ideal_solar_cell_0.5_μm_thick_by_direct_absorption_percent": 0.2}, "structure": {"cell": {"a": 3.957, "c": 5.816}, "sites": [["Ag", "1a", 0, 0, 0], ["Bi", "1d", 0.5, 0.5, 0.5], ["F", "4i", 0, 0.5, 0.2734]], "relaxed_in": "r²SCAN", "starting_structure": "a calculated one, made by putting other elements into a structure from the Materials Project or the Crystallography Open Database and relaxing it with the learned potential PET-OMat"}, "ground_state": {"method": "r²SCAN", "program": "dft", "energy_above_hull_meV_per_atom": 19, "magnetic_order": "none"}, "notes_on_the_results": {"notes": ["Every transition is moved up by 1.40 eV, which without the coupling would make the least direct gap 3.91 eV, as in HSE06. The coupling narrows r²SCAN's least direct gap by 0.53 eV, to 1.98 eV, which the shift makes 3.38 eV. It narrows r²SCAN's band gap by 0.49 eV, and the same change turns the 3.81 eV in HSE06 into 3.32 eV.", "Direct absorption that is under 1 per μm, but can still matter in a thick piece, begins at the least direct gap of 3.38 eV.", "Some polarisation reaches 1 per μm at 4.22 eV, and at 4.41 eV all of them do, a spread of 0.19 eV. By axis, it is first reached at 4.41 eV across c and 4.22 eV along c.", "Up to 10 eV, the mean ε₂, smoothed, has peaks of 1.1 at 5.0 eV, 1.1 at 5.7 eV, 6.2 at 6.7 eV and 4.4 at 8.3 eV.", "Without the coupling, by the same functional and shift, absorption would reach 1 per μm at 5.40 eV, which is 1.59 eV above its band gap of 3.81 eV; the spread between polarisations would be 0.48 eV; the index at 589 nm would be 1.77; the Abbe number would be 41.9; a film's efficiency would be 0.0%."]}, "run_times": {"this_property": ["r²SCAN single point, 2 runs (6 atoms): 4 s (96 k-points) and 6 s (392 k-points) on 4 vCPUs (AMD EPYC).", "HSE06 single point with band energies (6 atoms, 108 k-points, bands at 3 k-points): 11 s on 16 vCPUs (AMD EPYC).", "r²SCAN+SOC single point with band energies (6 atoms, 96 k-points, with a search for the band edges over many further k-points): 6 s on 16 vCPUs (AMD EPYC).", "r²SCAN+SOC single point with independent-particle optics (6 atoms, 245 k-points, 52,920-point k-mesh for the optics, 40 empty bands): 19 min on 32 vCPUs (AMD EPYC).", "r²SCAN single point with independent-particle optics (6 atoms, 245 k-points, 52,920-point k-mesh for the optics, 20 empty bands): 2.5 min on 16 vCPUs (AMD EPYC).", "r²SCAN single point with independent-particle optics (6 atoms, 245 k-points, 20 empty bands): 67 s on 4 vCPUs (AMD EPYC).", "Together these used 11 vCPU-hours."]}}